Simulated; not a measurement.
{"formula": "Ba2CuZnFe2F14", "space_group": "C2/c", "property": "band gap and magnetic moments under pressure", "method": {"name": "r²SCAN+U (U = 2.5 eV on Fe), from cells of slightly less and more volume with the shape and atoms relaxed, at 0 K", "program": "dft", "known_error": "In our tests of r²SCAN on nine mostly stiff crystals without moments, the gap's dE/d ln V was on average 1.0 eV from the measured one and its dE/dP 7 meV per GPa, though a soft crystal's error per GPa can be many times that, and those tests say nothing of a magnet's slopes."}, "notes": ["The remaining notes are on the crystal's structure and ground state.", "r²SCAN+U can choose the wrong magnetic order, or give one to a crystal that really has none."], "caution": "Some of these results are doubtful; see the notes after them.", "values": {"gap_slope_with_pressure_meV_per_GPa": null, "gap_slope_with_log_volume_eV": null, "least_direct_gap_slope_with_log_volume_eV": null, "log_moment_slope_with_log_volume": 0.01, "hydrostatic_bulk_modulus_GPa": 60.3}, "structure": {"cell": {"a": 13.99, "b": 5.195, "c": 14.488, "beta": 91.27}, "sites": [["Ba", "8f", 0.1868, 0.4293, 0.12], ["Cu", "4a", 0, 0, 0], ["Zn", "4e", 0, 0.9434, 0.25], ["Fe", "8f", 0.1178, 0.4835, 0.3728], ["F", "8f", 0.0055, 0.3851, 0.6635], ["F", "8f", 0.0498, 0.0682, 0.121], ["F", "8f", 0.0758, 0.3076, 0.4842], ["F", "8f", 0.1099, 0.1899, 0.2896], ["F", "8f", 0.1364, 0.2148, 0.953], ["F", "8f", 0.1714, 0.3092, 0.7752], ["F", "8f", 0.2534, 0.0975, 0.5899]], "relaxed_in": "r²SCAN+U (U = 2.5 eV on Fe)", "starting_structure": "a calculated one from the Materials Project"}, "ground_state": {"method": "r²SCAN+U", "program": "dft", "energy_above_hull_meV_per_atom": 19, "band_gap_eV": 1.68, "magnetic_order": "ferrimagnetic", "kind_of_order_is_decided_in_this_method": false}, "notes_on_the_results": {"notes": ["With 2% less and more volume (steps of 0.02 in ln V), and the shape and atoms relaxed, in the same magnetic order, the pressure changes by +1.31 and −1.11 GPa, which is a bulk modulus of 60.3 GPa. Each 1% of volume changes a by 0.51%, b by 0.16% and c by 0.33%, and the angles too.", "The r²SCAN+U gap changes by −79 meV when squeezed and by +88 meV when stretched. Those make no single slope. The squeezed side alone gives a dE/d ln V of 3.97 eV and the stretched side 4.42, and neither counts as a result.", "The least direct gap changes by −79 meV when squeezed and by +88 meV when stretched. Those make no single slope. The squeezed side alone gives a dE/d ln V of 3.97 eV and the stretched side 4.42, and neither counts as a result.", "The integral of the spin density's size, which is 0.55 μB per atom, changes by −0.02% when squeezed and by +0.02% when stretched, so d ln m/d ln V is 0.01. The net moment doesn't change.", "The remaining notes are on the crystal's structure and ground state.", "The magnetic order is undecided, since the lowest states are too close to rank with confidence.", "The crystal has moments on Cu, which has no U, and in our tests on such compounds the gap in r²SCAN+U was typically a third of HSE06's."]}, "run_times": {"this_property": ["r²SCAN+U relaxation in a fixed cell, 9 runs (40 atoms, 80 k-points, spin-polarised): from 2.1 min (4 steps) to 6.5 min (6 steps) on 16 vCPUs, summing to 30 min.", "r²SCAN+U single point with band energies, 3 runs (40 atoms, 80 k-points, bands at 36 k-points, spin-polarised): 66 s to 2.7 min each on 16 vCPUs, summing to 5.3 min.", "Together these used 9.4 vCPU-hours."]}}